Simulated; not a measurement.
{"title": "Diffusion of Si through CuAl₂, by Al vacancies", "series": ["Guests in CuAl₂, on the Al site", "Si in intermetallic compounds, on a host atom's site"], "method": "Plane-wave PAW DFT in our DFT code, in a neutral periodic cell of the ideal crystal, of fixed size, at 0 K, with no zero-point energy or spin–orbit coupling. The learned potential PET-MAD-S 1.6 proposed starting structures, and gives none of the values. r²SCAN relaxed them with quicker settings: a 2×2×2 k-mesh, a smearing of 0.2 eV, coarser grids, larger cores for a host's late metals, and plane waves that fade out around 390 eV. r²SCAN's energies are single points at those structures, on a 6×6×5 mesh (interpolated from a coarser one) with that cutoff at 450 eV and a search for lower electronic and magnetic states, and are extrapolated from a smearing of 0.1 eV to none. PBEsol, RPBE and optB86b-vdW gave single points on the coarse mesh, with spin only where r²SCAN has moments and with those structures stretched to each one's own lattice, and take r²SCAN's correction for the mesh.", "search": "The potential found 26 forms and tried 78 paths between them. r²SCAN then made 15 relaxations, screened the saddles that could matter by single points, and made 26 climbing-image elastic bands, from bent starts. No saddle's vibrations were calculated. The search allows one vacancy, within 5.9 Å of the guest, and at most one host atom on a wrong site, so it leaves out clusters of vacancies. This is diffusion through the perfect lattice, while in a real film grain boundaries are often much faster.", "definitions": "The migration barrier is the highest saddle of the lowest path found on which the guest can travel without end, over the defect's lowest form. The pair has to travel as a whole, so the vacancy must also get round the guest, or leave it and come back. A binding energy is positive where the two attract. The activation energies are the highest saddle over the lone guest on its site, with and without the cost of making the vacancy, and hold at low temperature while few guests are paired. But where a vacancy costs less than the binding energy, most guests on these sites are paired in equilibrium, so the one with equilibrium vacancies counts from the pair, and equals the migration barrier. Clusters aren't allowed for. A guest that prefers another sort of site has to pay that difference too. A removed host atom goes to a reservoir at either of two limits. Each is where the host meets that pure element (face-centred cubic Cu; face-centred cubic Al) or, if that comes first, where the other element's vacancies cost nothing. Each method has its own limits, which are named as in r²SCAN. These are outer bounds, which ignore antisites, the host's other compounds and any that the guest would form. A relaxation volume is by how much the defect would swell the crystal at a fixed shape (which the bulk modulus also assumes), and directions are on the conventional cell's three axes.", "known_errors": "Against measurements, the main method's activation energies with equilibrium vacancies, taken at a pure element's chemical potential or midway between the two and not at these records' narrower limits, were 51% off on average (2.25 eV, and at worst 101% too high, for Mo in MoSi₂) for 10 cases in TiC, ZrC, NbC, NiAl, MoSi₂, TiSi₂, CoSi₂ and TiN, and 9 were too high. That misses our mark for the values. The other functionals erred alike. The cell's size and the search's limits explain a part. The rest, which wasn't tested, is probably that real samples are off stoichiometry, and diffuse by clusters of defects or along boundaries. So diffusion in a real film may be many decades faster. The barrier wasn't checked apart from the other terms. In tests, a final mesh 1.6 times as dense moved 9 barriers by 0.01 eV on average (0.4% of their size, and 0.03 eV at most), and 21 vacancies' formation energies by 0.03 eV on average (1.4% of their size, and 0.13 eV at most). Cells of twice the size moved 14 barriers by 0.09 eV on average (3.0% of their size, and 0.39 eV at most), and 12 vacancies' formation energies by 0.07 eV on average (2.3% of their size, and 0.29 eV at most). VASP in our DFT code's place moved 7 barriers by 0.01 eV on average (0.3% of their size, and 0.02 eV at most), and 4 vacancies' formation energies by 0.01 eV on average (0.3% of their size, and 0.02 eV at most). The search can miss a lower path or form. Of 53 routes that a test searched again, twice as hard and with other potentials, 4 ended with a saddle or a resting form over 0.1 eV lower, and 2 with one that much higher, by up to 23% of the barrier. Binding energies are less sure in proportion. The denser mesh moved 7 of them by 0.03 eV on average (9% of their size, and 0.06 eV at most), and the larger cells moved 10 by 0.04 eV (10%, and 0.14 eV at most).", "host": {"name": "CuAl₂", "structure": "the θ phase", "space_group": "I4/mcm (140)", "r²SCAN lattice constants, Å": [6.001, 6.001, 4.801], "r²SCAN bulk modulus, GPa": 114, "supercell": "96 sites, at least 12 Å from their images", "formation energy, eV per atom": {"r²SCAN": -0.16, "PBEsol": -0.17, "RPBE": -0.15, "optB86b-vdW": -0.16}, "r²SCAN mean Bader charges, e": {"Cu": -2.1, "Al": 1.06}, "r²SCAN chemical potentials, in eV from the pure elements'": {"Cu-rich": {"Cu": 0.0, "Al": -0.24}, "Al-rich": {"Cu": -0.48, "Al": 0.0}}}, "values": {"migration barrier, eV": {"r²SCAN": 0.76, "PBEsol": 0.8, "RPBE": 0.73, "optB86b-vdW": 0.72}, "vacancy's formation energy, eV": {"against pure Al": {"r²SCAN": 1.33, "PBEsol": 1.5, "RPBE": 1.3, "optB86b-vdW": 1.4}, "Cu-rich": {"r²SCAN": 1.09, "PBEsol": 1.24, "RPBE": 1.07, "optB86b-vdW": 1.16}, "Al-rich": {"r²SCAN": 1.33, "PBEsol": 1.5, "RPBE": 1.3, "optB86b-vdW": 1.4}}, "activation energy with equilibrium vacancies, eV": {"Cu-rich": {"r²SCAN": 1.74, "PBEsol": 1.93, "RPBE": 1.7, "optB86b-vdW": 1.77}, "Al-rich": {"r²SCAN": 1.98, "PBEsol": 2.19, "RPBE": 1.92, "optB86b-vdW": 2.01}}, "binding energy of the lowest pair, eV": {"r²SCAN": 0.1, "PBEsol": 0.11, "RPBE": 0.1, "optB86b-vdW": 0.1}, "activation energy at a fixed concentration of vacancies, eV": {"r²SCAN": 0.65, "PBEsol": 0.69, "RPBE": 0.62, "optB86b-vdW": 0.61}, "r²SCAN binding energy of a pair 5.76 Å apart, eV": 0.0, "the path's highest hop that moves the guest": {"in which": "the guest moves 2.74 Å", "its top over the lowest pair, eV": {"r²SCAN": 0.76, "PBEsol": 0.8, "RPBE": 0.73, "optB86b-vdW": 0.72}}, "directions": "That barrier is for travel along [0 0 1] or any equivalent. A vacancy that goes further than 5.9 Å from the guest wasn't tried, and might open more directions at that barrier.", "agreement": "r²SCAN, PBEsol, RPBE and optB86b-vdW put the migration barrier from 0.72 to 0.80 eV, a spread of 11% of r²SCAN's value."}, "rates": {"about": "Each is log₁₀ of a rate in s⁻¹, as ν exp(−E/kT) with that functional's energy. ν is 3.9 THz, the frequency in a sine-shaped well of the limiting hop's r²SCAN height, length and mass. That leaves out the entropy and the number of equivalent hops, which can add two or more decades, and an error of 0.1 eV is 0.75 decades at 400 °C.", "one pair's passages over the highest saddle": {"100 °C": {"r²SCAN": 2.4, "PBEsol": 1.8, "RPBE": 2.8, "optB86b-vdW": 2.9}, "400 °C": {"r²SCAN": 6.9, "PBEsol": 6.6, "RPBE": 7.2, "optB86b-vdW": 7.2}, "800 °C": {"r²SCAN": 9.0, "PBEsol": 8.8, "RPBE": 9.2, "optB86b-vdW": 9.2}}}, "the lowest form, in r²SCAN": {"form": "The guest is on a site of Al, 0.06 Å from its centre. Empty site: Al (3.1 Å from the guest).", "guest's nearest atoms' distances, Å": {"Cu": [2.47, 2.47, 2.52, 2.53], "Al": [2.59, 2.79, 2.79, 3.13, 3.13, 3.13, 3.14, 3.16]}, "guest's Bader charge, e": -0.72, "guest's Bader volume, Å³": 19.8, "guest's moment, μB": 0.0, "relaxation volume, Å³": -5.6, "atoms around the guest (x y z from it, Å)": "Cu -1.00 -1.92 -1.18; Cu -1.00 -1.92 1.19; Cu 1.99 0.99 -1.19; Cu 1.99 0.99 1.19; Al -1.81 1.85 0.00; Al 1.05 -1.04 -2.37; Al 1.05 -1.04 2.37; Al -1.95 0.08 -2.44; Al -0.03 1.97 -2.43; Al -1.95 0.08 2.45; Al -0.03 1.97 2.44; Al 2.98 -1.07 0.00; Al -3.08 -1.04 0.00; Al 1.09 3.07 0.00"}, "the highest saddle, in r²SCAN": {"on a hop in which": "the guest moves 2.74 Å", "guest's nearest atoms' distances, Å": {"Cu": [2.26, 2.26], "Al": [2.58, 2.58]}, "guest's Bader charge, e": -0.65, "guest's Bader volume, Å³": 22.3, "guest's moment, μB": 0.0, "relaxation volume, Å³": -1.6, "atoms around the guest (x y z from it, Å)": "Cu -1.80 -1.36 0.11; Cu 1.36 1.80 0.11; Al 0.32 -2.29 -1.14; Al 2.29 -0.31 -1.14; Al -2.63 0.74 1.30; Al -0.74 2.64 1.30; Cu -1.72 -1.29 -2.28; Cu 1.29 1.72 -2.28; Cu -1.73 -1.32 2.49; Cu 1.32 1.73 2.49; Al 2.16 -2.16 1.32; Al 0.32 -0.32 -3.46"}, "path": {"about": "Energies here are r²SCAN's with the quicker settings, over form A, which is the lowest with the final ones. These hops can be repeated without end, and each round advances the guest by 2.4 Å along [0 0 1] on average.", "forms": {"A": {"energy, eV": 0.0, "form": "The guest is on a site of Al, 0.06 Å from its centre. Empty site: Al (3.1 Å from the guest)."}, "B": {"energy, eV": 0.08, "form": "The guest is on a site of Al, 0.06 Å from its centre. Empty site: Al (2.8 Å from the guest)."}, "C": {"energy, eV": 0.1, "form": "The guest is on a site of Al, 0.04 Å from its centre. Empty site: Al (4.9 Å from the guest)."}, "D": {"energy, eV": 0.11, "form": "The guest is on a site of Al, 0.04 Å from its centre. Empty site: Al (5.7 Å from the guest)."}}, "hops": [{"from": "B", "to": "C", "in which": "an atom of Al moves 2.71 Å", "top, eV": 0.6}, {"from": "C", "to": "D", "in which": "an atom of Al moves 2.6 Å", "top, eV": 0.68}, {"from": "D", "to": "C", "in which": "an atom of Al moves 2.6 Å", "top, eV": 0.68}, {"from": "C", "to": "B", "in which": "an atom of Al moves 2.71 Å", "top, eV": 0.6}, {"from": "B", "to": "B", "in which": "the guest moves 2.74 Å", "top, eV": 0.76}]}, "run_times": ["r²SCAN relaxation of the perfect supercell, in our DFT code (96 atoms): 31 s on 16 vCPUs (AMD EPYC).", "r²SCAN single points at the full cutoff, on the fine mesh with a search for lower electronic states, and on the coarse mesh, in our DFT code, 3 runs (95 to 96 atoms): 381 to 483 s each on 16 vCPUs (AMD EPYC).", "single points in PBEsol, RPBE, optB86b-vdW, in our DFT code, 3 runs (95 to 96 atoms): 53 to 105 s each on 8 vCPUs (AMD EPYC).", "relaxations of a reference crystal or molecule in each functional, in our DFT code, 8 runs (1 to 8 atoms): 5 to 119 s each on 8 vCPUs (AMD EPYC).", "a search for forms and paths with the learned potential PET-MAD-S 1.6, which only proposes structures (95 atoms): 275 s on 8 vCPUs (AMD EPYC).", "a stretch of the search for the lowest path, which is many r²SCAN relaxations and elastic bands, in our DFT code (95 atoms): 201 s on one H100.", "r²SCAN single points at the full cutoff, on the fine mesh with a search for lower electronic states, and on the coarse mesh, in our DFT code, 17 runs (95 atoms): 23 to 59 s each on one H100.", "single points in PBEsol, RPBE, optB86b-vdW, in our DFT code (95 atoms): 35 s on one H100.", "a search for single sites' forms with the learned potential PET-MAD-S 1.6, which only proposes structures, 2 runs (95 to 96 atoms): 95 to 171 s each on 4 vCPUs (AMD EPYC, Intel Xeon).", "r²SCAN relaxations of one site, in our DFT code, 2 runs (95 to 96 atoms): 43 to 47 s each on 8 vCPUs (AMD EPYC)."]}